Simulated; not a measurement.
{"formula": "ScMn4As2", "space_group": "P4_2/mnm", "property": "electric field gradients and quadrupole couplings", "method": {"name": "r²SCAN", "program": "dft", "known_error": "In our tests on 74 crystals, none a known magnet or with a U, 83 quadrupole couplings lay typically 10% from the measured ones, but small ones can be far off, and in four salts with nearly degenerate d orbitals Fe's Mössbauer splittings were mostly 1.6 to 3 times too large."}, "notes": ["The gradients are for atoms at rest. Vzz is the tensor's principal value of largest size. A coupling is the size of eQVzz/h, for the isotope's tabulated quadrupole moment Q (Stone, IAEA, INDC(NDS)-0833, 2021).", "The gradients are those of the magnetic state, whose order, uneven filling of the orbitals or slight distortion can give a site a gradient or an asymmetry that the structure's symmetry forbids. Where it makes a site's atoms differ, the largest is given. An NQR line leaves out the hyperfine field of that order, which would split it.", "The remaining notes are on the crystal's structure and ground state.", "r²SCAN can give a metal moments that are too large, or that the real one lacks, and can choose the wrong order.", "r²SCAN's large moments on Mn made several metals' volumes over 5% too large in our tests."], "caution": "Some of these results are doubtful; see the notes after them.", "structure": {"cell": {"a": 7.449, "c": 3.892}, "sites": [["Sc", "2a", 0, 0, 0], ["Mn", "8i", 0.1495, 0.5944, 0], ["As", "4f", 0.3012, 0.3012, 0]], "relaxed_in": "r²SCAN", "starting_structure": "a guess, made by putting other elements into another crystal's structure, and relaxing or resizing it with learned potentials"}, "values": {"sites": {"Sc": {"Vzz_1e21_V_per_m2": 1.38, "asymmetry": 0.44, "isotope": "45Sc", "quadrupole_coupling_size_MHz": 7.35, "highest_NQR_line_MHz": 1.54}, "Mn": {"Vzz_1e21_V_per_m2": -4.85, "asymmetry": 0.13, "isotope": "55Mn", "quadrupole_coupling_size_MHz": 38.7, "highest_NQR_line_MHz": 11.6}, "As": {"Vzz_1e21_V_per_m2": 3.86, "asymmetry": 0.09, "Vzz_axis": "at right angles to c", "isotope": "75As", "quadrupole_coupling_size_MHz": 29.0, "highest_NQR_line_MHz": 14.5}}}, "ground_state": {"method": "r²SCAN", "program": "dft", "energy_above_hull_meV_per_atom": 105, "magnetic_order": "antiferromagnetic"}, "notes_on_the_results": {"notes": ["Among the atoms of As, Vzz lies along 2 different directions.", "By Löwdin's projections, As's p orbital along the axis of Vzz holds 1.40 electrons, and the two across it 1.40 each on average. These counts move charge from anions to cations, so they compare only between sites with like neighbours, and to about 0.03 electron. In our tests an imbalance of under 0.2 electron followed the gradient poorly.", "At Sc and Mn, a coarser mesh of k-points may change the gradient by up to a quarter, or by 0.04 × 10²¹ V/m² where it is small."]}, "run_times": {"this_property": ["r²SCAN single point with electric field gradients, 2 runs (14 atoms, spin-polarised): 67 s (400 k-points) and 1.8 min (882 k-points) on 16 vCPUs (Intel Xeon).", "r²SCAN single point (14 atoms, 400 k-points, spin-polarised): 46 s on 16 vCPUs (AMD EPYC).", "Together these used 59 vCPU-minutes."]}}